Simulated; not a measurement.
{"formula": "Sr2Pd5Au12", "space_group": "R-3m", "property": "relaxed structure and formation energy", "method": {"name": "r²SCAN", "program": "dft", "known_error": "On alloys and other crystals with few anions or none in our tests, it missed measured formation enthalpies by 0.05 eV per atom and volumes by 1.5% on average. Its competing phases and elements may have used any of our builds. Put on one zero, their energies agreed within 0.13 meV per atom in nine of ten, but about one magnetic run in fifty ended in another state."}, "notes": ["A learned potential took the relaxation's first steps, and DFT finished it. No distortion of lower symmetry was looked for, except any that an order of spins or orbitals brings, so the crystal may be unstable against one.", "The values with spin–orbit coupling rest on a further run, with no atom moved. All the others leave it out.", "The hull is built from a list of measured and predicted phases of these elements, in the same method. Most of those were relaxed by a learned potential and then loosely by DFT, which in a few left the potential's cell as it was.", "In our tests the cohesive energies of 22 transition metals missed by 0.4 eV per atom on average, and a compound carries its elements' errors in proportion.", "The states at the Fermi level are averaged over about 0.1 eV.", "A label such as Pd1 counts that element's sites, in the structure's order.", "The formation energy is relative to fcc Sr (ferromagnetic in r²SCAN, unlike the real metal; the moments lower that metal by about 8 meV per Sr atom), fcc Pd (ferromagnetic in r²SCAN, unlike the real metal; the moments lower that metal by about 10 meV per Pd atom) and fcc Au.", "Our list of phases has no other structure of this formula, so none was compared."], "values": {"formation_energy_eV_per_atom": -0.367, "energy_above_hull_meV_per_atom": 10, "cohesive_energy_eV_per_atom": 3.8, "band_gap_eV": 0.0, "states_at_fermi_level_per_eV_per_atom": 0.31, "unenhanced_sommerfeld_coefficient_mJ_per_K2_per_mol_of_atoms": 0.72, "density_g_per_cm3": 14.08, "volume_Å3_per_atom": 19.06, "magnetic_order": "none", "formation_energy_with_spin_orbit_eV_per_atom": -0.372, "band_gap_with_spin_orbit_eV": 0.0, "states_at_fermi_level_with_spin_orbit_per_eV_per_atom": 0.31, "dimensions_of_bonding": 3, "is_polar": false, "nearest_neighbours_Å": {"Pd–Au": 2.73, "Pd–Pd": 2.75, "Sr–Pd": 3.24}, "neighbours": {"Sr": "4 Pd (1 at 3.24 and 3 at 3.59 Å) and 15 Au at 3.34 to 3.73 Å", "Pd1": "4 Pd (1 at 2.75 and 3 at 2.90 Å), 9 Au (3 at 2.95 and 6 at 3.17 Å) and 1 Sr at 3.24 Å", "Pd2": "8 Au (4 at 2.73 and 4 at 2.74 Å), 2 Pd at 2.90 Å and 2 Sr at 3.59 Å [icosahedron]", "Au1": "4 Pd (2 at 2.73 and 2 at 3.17 Å), 6 Au (4 at 2.85 and 2 at 2.89 Å) and 2 Sr at 3.34 Å", "Au2": "3 Pd (2 at 2.74 and 1 at 2.95 Å), 6 Au (2 at 2.79, 2 at 2.85 and 2 at 2.89 Å) and 3 Sr (1 at 3.45, 1 at 3.49 and 1 at 3.73 Å)"}, "lowest_mixture_of_other_formulas": [{"formula": "SrPdAu4", "space_group": "P-6m2", "share_of_atoms": 0.488, "formation_energy_eV_per_atom": -0.532, "structure_is_by_analogy": true}, {"formula": "Pd4Au7", "space_group": "P-1", "share_of_atoms": 0.368, "formation_energy_eV_per_atom": -0.107, "structure_is_by_analogy": true}, {"formula": "SrPd2Au3", "space_group": "P6/mmm", "share_of_atoms": 0.143, "formation_energy_eV_per_atom": -0.543, "structure_is_by_analogy": true}], "energy_above_that_mixture_meV_per_atom": 10}, "structure": {"cell": {"a": 9.517, "c": 13.848}, "sites": [["Sr", "6c", 0, 0, 0.3331], ["Pd", "6c", 0, 0, 0.0992], ["Pd", "9d", 0.5, 0, 0.5], ["Au", "18f", 0.2999, 0, 0], ["Au", "18h", 0.1655, 0.8345, 0.1806]], "relaxed_in": "r²SCAN", "before_relaxation": {"source": "a calculated one from the Alexandria database", "space_group": "R-3m", "cell": {"a": 9.6, "c": 14.027}, "sites": [["Sr", "6c", 0, 0, 0.3319], ["Pd", "6c", 0, 0, 0.099], ["Pd", "9d", 0.5, 0, 0.5], ["Au", "18f", 0.2987, 0, 0], ["Au", "18h", 0.1657, 0.8343, 0.1815]]}}, "notes_on_the_results": {"notes": ["The relaxed crystal is itself among the listed phases, one from Alexandria.", "No lower state came from starting with parallel spins."]}, "run_times": {"relaxation_and_ground_state": ["The learned potential PET-MAD, first guess at the structure, which DFT may not use (19 atoms): 7 s on 4 vCPUs (AMD EPYC).", "r²SCAN single point, 5 runs (19 atoms): from 16 s (108 k-points, light settings) to 57 s (7×7×7 k-mesh) on 4 vCPUs, summing to 2.8 min.", "r²SCAN relaxation (19 atoms, 5×5×5 k-mesh, 6 steps): 48 s on 4 vCPUs (Intel Xeon Platinum 8375C).", "r²SCAN single point with band energies, 4 runs (19 atoms, 112 k-points): from 43 s (bands at 41 k-points) to 5.4 min (bands at 291 k-points) on 4 vCPUs, summing to 9.5 min.", "r²SCAN single point with density of states (19 atoms, 54 k-points, 432-point k-mesh for the density of states): 82 s on 4 vCPUs (AMD EPYC 7R13).", "r²SCAN+SOC single point with density of states (19 atoms, 54 k-points, 432-point k-mesh for the density of states): 41 s on 16 vCPUs (Intel Xeon 6975P-C).", "Together these used 69 vCPU-minutes."]}}